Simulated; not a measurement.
{"formula": "ZnIrTeO6", "space_group": "P-31c", "property": "orbital make-up of the electronic states", "method": {"name": "r²SCAN, with Löwdin's projections of the states", "program": "our DFT code", "known_error": "In our tests on 61 crystals, our DFT code and VASP agreed within 0.05 eV on a centre and 1 point on a share nine times in ten, but another choice of orbitals often changes a share by 10 to 60% of itself, and typically moves a centre by 0.1 eV, or by 0.3 for an early metal's d and 0.7 for a metal's p."}, "notes": ["Our DFT code projects the states on free atoms' orbitals, made orthogonal by Löwdin's method, and our own script averages over energy, so counts and shares are approximate.", "A shell's centre is the mean energy of the middle 80% of its filled states, over all its element's atoms, and its marks are the means around their 10% and 90% points. Its count includes its share of the bonds, so a formally empty shell has one too.", "What a shell has below the lowest energy that is counted, as in the 2s bands of N, O and F, is left out, so its count can be short.", "In our tests against measurement (in arXiv:1505.05245 and arXiv:2007.11150), r²SCAN put the d states of Zn and Cd 1.6 to 3.2 eV too high.", "Energies are from the valence-band top, and states are counted down to −12 eV, or −17 for Zn 3d and Te 5s. A shell may have gaps between its marks, so its centre is a mean and needn't be a level. Weight in a distant band can pull a mark far out, and the centre too.", "The shares of the highest filled and the lowest empty state are means over any states that are degenerate with them. Those within 0.3 eV can differ, since a flatter band nearby can outweigh that state.", "The rest of the states lies in shells that aren't named, such as most elements' outer s, or in no orbital, as between the atoms. Most metals' empty p shells aren't projected on, so their neighbours' counts and shares take in part of that weight.", "These states are calculated without spin–orbit coupling, which would split Ir 5d and Te 5p.", "The remaining notes are on the crystal's structure and ground state.", "The magnetic orders were compared without spin–orbit coupling, which is strong on Ir, and can change which is lowest.", "r²SCAN can choose the wrong magnetic order, or give one to a crystal that really has none."], "caution": "The crystal's structure or ground state is in some doubt; see the notes after the results.", "values": {"filled_shells": {"Zn 3d": {"electrons_per_atom": 9.9, "centre_eV": -5.57, "lower_mark_eV": -6.7, "upper_mark_eV": -3.9}, "Ir 5d": {"electrons_per_atom": 6.7, "centre_eV": -3.42, "lower_mark_eV": -7.5, "upper_mark_eV": -0.3}, "Te 5s": {"electrons_per_atom": 0.8, "centre_eV": -10.55, "lower_mark_eV": -11.4, "upper_mark_eV": -3.0}, "Te 5p": {"electrons_per_atom": 1.3, "centre_eV": -7.02, "lower_mark_eV": -8.1, "upper_mark_eV": -3.6}, "O 2p": {"electrons_per_atom": 5.0, "centre_eV": -4.4, "lower_mark_eV": -7.6, "upper_mark_eV": -1.7}}, "shares_within_0.3_eV_of_the_valence_band_top_percent": {"Ir 5d": 55, "O 2p": 41, "Te 5p": 1, "Zn 3d": 1, "the rest": 2}, "shares_within_0.3_eV_of_the_conduction_band_bottom_percent": {"Ir 5d": 58, "O 2p": 38, "Te 5p": 1, "Te 5s": 1, "the rest": 2}, "shares_of_the_highest_filled_state_percent": {"Ir 5d": 51, "O 2p": 45, "Te 5p": 1, "Zn 3d": 1, "the rest": 2}, "shares_of_the_lowest_empty_state_percent": {"Ir 5d": 57, "O 2p": 37, "Te 5s": 2, "Te 5p": 1, "the rest": 3}}, "structure": {"cell": {"a": 5.161, "c": 8.815}, "sites": [["Zn", "2b", 0, 0, 0], ["Ir", "2c", "1/3", "2/3", 0.25], ["Te", "2d", "2/3", "1/3", 0.25], ["O", "12i", 0.0055, 0.3515, 0.6323]], "relaxed_in": "r²SCAN", "starting_structure": "a calculated one from the Alexandria database"}, "ground_state": {"method": "r²SCAN", "program": "our DFT code", "energy_above_hull_meV_per_atom": 80, "magnetic_order": "antiferromagnetic", "kind_of_order_is_decided_in_this_method": false}, "notes_on_the_results": {"notes": ["The remaining notes are on the crystal's structure and ground state.", "The magnetic order is undecided, since the lowest states are too close to rank with confidence.", "The gap depends on the order: in r²SCAN and on the same k-points, another state, with a net moment of 1.0 μB per formula unit, has a gap that is 0.10 eV narrower.", "A distortion to a lower symmetry strains the crystal by up to 0.5% and shifts atoms by up to 0.04 Å, which is averaged out in the structure that is given.", "The ground state's band edges weren't searched for again with spin–orbit coupling, so its gap with that may be too wide.", "Without a U, the gap in r²SCAN of a compound with moments on an open d shell can be several times too narrow."]}, "run_times": {"this_property": ["Our DFT code, r²SCAN single point with density of states (72 atoms, 48 k-points, 294-point k-mesh for the density of states, spin-polarised): 36 min on 16 vCPUs (AMD EPYC)."]}}